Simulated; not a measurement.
{"material": "amorphous In₇₀Ge₂₄Zr₆ oxide", "nominal_atomic_percent": {"Ge": 9.06, "In": 26.42, "O": 62.26, "Zr": 2.26}, "how_its_cells_were_made": "The learned potential PET-MAD-S 1.6 cooled 6 melts of about 98 atoms (starting temperature 3400 to 3900 K) at 75 to 85 K/ps, with its pressure corrected to DFT's, to 45% of their starting temperature, and then to 300 K in a few ps. VASP, in r²SCAN+rVV10 without spin, then relaxed each glass's atoms and volume at 0 K. Springs kept the hot anions from pairing. So fast a quench leaves more disorder than a real glass has, and the composition may really crystallise or unmix.", "cell": "Number 6 of 6. One cell's values scatter about the glass's.", "atoms_in_the_cell": {"Ge": 9, "In": 26, "O": 61, "Zr": 2}, "structure": {"method": "A learned potential's quench, last relaxed in r²SCAN+rVV10 by our DFT code.", "cubic_cell_side_angstrom": 10.859, "positions_angstrom": {"Ge": [[8.92, 3.8, 7.71], [5.62, 3.23, 0.34], [2.48, 5.95, 4.58], [8.66, 2.63, 0.89], [2.2, 9.12, 1.61], [4.12, 10.15, 7.26], [1.29, 2.09, 2.57], [4.39, 6.7, 6.62], [1.23, 7.67, 8.28]], "In": [[4.15, 2.36, 8.62], [9.69, 10.68, 1.46], [3.17, 5.39, 9.78], [9.76, 5.75, 9.93], [8.3, 5.67, 1.69], [7.56, 5.83, 5.01], [1.93, 0.12, 10.24], [4.29, 0.04, 3.8], [5.29, 5.3, 2.61], [6.78, 8.79, 6.06], [10.11, 0.67, 8.03], [7.79, 8.79, 9.74], [1.81, 8.92, 5.02], [6.32, 5.83, 9.56], [1.19, 5.89, 1.82], [4.8, 3.41, 5.64], [9.67, 0.06, 4.61], [6.86, 9.07, 2.63], [1.75, 1.36, 5.72], [9.47, 8.47, 7.17], [6.09, 0.29, 0.26], [1.53, 4.13, 7.22], [0.63, 3.07, 10.32], [9.96, 7.68, 3.57], [4.03, 8.55, 9.92], [10.39, 4.1, 4.58]], "O": [[4.93, 4.07, 9.8], [0.7, 8.3, 6.73], [7.52, 7.92, 7.88], [3.12, 2.61, 6.64], [8.56, 2.06, 7.7], [1.23, 6.95, 3.67], [2.18, 6.22, 8.08], [8.02, 4.81, 8.8], [0.2, 0.1, 6.25], [10.7, 1.16, 3.02], [8.8, 9.54, 3.12], [2.86, 9.48, 3.19], [5.77, 9.43, 4.35], [8.35, 10.37, 6.28], [1.78, 1.94, 0.89], [5.21, 3.09, 2.08], [2.43, 3.55, 9.03], [9.23, 5.62, 3.74], [7.97, 6.82, 10.56], [4.24, 8.41, 7.6], [0.77, 9.99, 0.97], [1.13, 5.22, 5.5], [4.69, 1.72, 10.59], [6.82, 6.86, 2.82], [5.89, 6.9, 5.71], [5.51, 1.58, 4.78], [8.64, 7.7, 5.35], [6.38, 4.93, 0.79], [7.16, 2.38, 10.75], [0.78, 3.78, 2.85], [10.11, 6.82, 1.54], [5.85, 2.61, 7.3], [9.45, 9.81, 8.88], [10.52, 4.1, 8.47], [2.55, 1.56, 3.74], [8.14, 1.21, 1.97], [3.26, 5.41, 3.05], [9.58, 4.14, 0.36], [1.24, 5.11, 10.76], [2.3, 7.51, 1.04], [3.72, 5.15, 5.76], [0.27, 2.8, 6.02], [8.15, 1.68, 4.73], [3.18, 7.41, 5.42], [7.77, 9.77, 0.72], [0.91, 1.36, 9.01], [8.77, 4.42, 6.09], [10.45, 7.24, 8.77], [3.39, 9.98, 0.54], [5.81, 9.61, 9.78], [4.59, 6.72, 10.56], [9.89, 1.58, 0.12], [0.16, 9.39, 4.03], [8.1, 3.6, 2.34], [2.02, 8.88, 9.25], [3.51, 0.27, 8.55], [3.18, 10.47, 5.77], [5.78, 0.29, 2.34], [5.79, 10.56, 6.94], [6.24, 4.25, 4.29], [4.85, 5.8, 8.03]], "Zr": [[7.05, 1.23, 6.38], [6.82, 2.16, 3.19]]}}, "density": {"method": "The volume that VASP's r²SCAN+rVV10 gave after the learned potential's quench.", "known_error": "It was 4% from the measured density (root mean square) in 45 oxide glasses and dense films.", "g_per_cm3": 6.22}, "thermal_conductivity": {"method": "Calculated by the harmonic theory of Allen and Feldman, in r²SCAN+rVV10 without spin, by our plane-wave PAW DFT code. That relaxed the cell's atoms again at its volume, to 0.003 eV/Å, and found its force constants by perturbation theory, at 500 eV and Γ. They were interpolated to 4×4×4 wavevectors, with the long-ranged forces of the Born charges. A mode's diffusivity sums its couplings to the others by the heat flux, and we gave that sum's delta function a Gaussian's standard deviation of 1.1 meV, which is four spacings of the lower half of the modes. The modes have Bose–Einstein statistics, and the structure is frozen at every temperature. Anharmonicity, the long free paths of sound waves, any electrons' heat and a film's interfaces are left out.", "known_error": "It usually reads low, and it failed its check on films. For about 55 bulk oxide glasses at room temperature, it gave a median 0.8 of the measured value, and 0.65 to 1.1 for eight in ten. About a quarter of those were measured as diffusivities, which we multiplied by our own heat capacities. For 19 oxide and nitride films the median was 0.8 too, but that range was 0.5 to 1.6, and it predicted the changes between one laboratory's films no better than assuming none. In–Zn and In–Ga–Zn oxides read 0.45 to 0.75, and no oxide of Hf or Zr could be checked. Other temperatures are nearly unchecked, and the cold values can be much lower still, as Si₃N₄'s was at 100 K.", "at_300_k_w_per_m_k": 0.738, "along_x_y_and_z_at_300_k_w_per_m_k": [0.733, 0.773, 0.709], "by_temperature_w_per_m_k": {"100 K": 0.418, "150 K": 0.548, "200 K": 0.636, "250 K": 0.696, "300 K": 0.738, "400 K": 0.789, "500 K": 0.816, "600 K": 0.833}}, "dielectric_response": {"method": "Perturbation theory in r²SCAN+rVV10 by our DFT code, on a shifted 2×2×2 mesh, with the ions' part from the harmonic modes at Γ. One soft mode can dominate that part in a cell.", "known_error": "These weren't themselves checked against measurements. In 356 oxide cells both constants were a median 2% above those of a method in VASP, whose static constant erred by about 25% against measured oxides. That one was 1.6 to 1.8 times too high for five of nine films with much La or Zr, and only 0.4 to 0.6 of the four highest measured constants, those of Nb₂O₅, SrTa₂O₆, LaLuO₃ and a bismuth borate.", "electronic_dielectric_constant": 4.13, "static_dielectric_constant": 14.4, "mean_born_charges_e": {"Ge": 3.51, "In": 3.31, "O": -2.08, "Zr": 4.71}}, "run_times": ["r²SCAN+rVV10 relaxation, perturbation theory with a field and Allen–Feldman sums in our DFT code (98 atoms): 643 s on 16 vCPUs (AMD EPYC)."]}